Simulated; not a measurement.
{"formula": "Ba3Cr2WO9", "space_group": "P6_3/mmc", "property": "surface energy and band edges", "of": {"face": "(1 1 -2 0)", "termination": "2 O, with O at 0.08 Å beneath it as cut"}, "method": {"name": "r²SCAN+U (U = 1 eV on Cr and 3 eV on W) on a slab, with HSE06 for the band edges that are marked so", "program": "dft", "known_error": "Magnets with a gap are untested, and on ten faces of other crystals ionisation energies were on average 0.8 eV too low in r²SCAN and 0.4 eV off in HSE06, and up to 1.7 and 1.1 too low. No slab in those tests had a U."}, "notes": ["The slab was started in the crystal's magnetic order, and no other was tried at the face.", "The band edges are the crystal's own, and leave out the face's states in the gap.", "The moments are sizes, for each element's outermost atoms, however deep those lie. Each is within a sphere whose radius is about 0.4 of its atom's shortest bond, so a change in that bond at the face changes the value by that alone.", "The cut parts a slightly buckled plane of atoms, and a face that ends in the whole plane can have very different values.", "The cut breaks 28.8 Ba–O (2.76 to 3.05 Å) and 5.8 Cr–O (2.06 Å) bonds per nm², for the two new faces together.", "With a U, the d or f electrons at a face may have several states, and no other was sought.", "The slab is bare and stoichiometric. A learned potential (PET-OMat) chose its cut and starting positions, from which r²SCAN+U relaxed it, with its middle held. A reconstruction may have been missed.", "The values leave out spin–orbit coupling.", "The remaining notes are on the crystal's structure and ground state.", "In our tests on oxides, the gap in r²SCAN with a U missed measured ones by 0.5 eV on average, and was about as often too wide as too narrow.", "r²SCAN+U can choose the wrong magnetic order, or give one to a crystal that really has none."], "values": {"surface_energy_J_per_m2": 1.19, "ionisation_energy_eV": 5.27, "electron_affinity_eV": 2.99, "ionisation_energy_hse06_eV": 6.17, "electron_affinity_hse06_eV": 2.89, "gap_at_face_eV": 1.81, "filled_surface_states_above_valence_top_eV": 0.18, "empty_surface_states_below_conduction_bottom_eV": 0.28, "tensile_surface_stress_averaged_over_directions_N_per_m": 0.3, "outer_atoms_move_out_from_slab_middle_A": {"O": -0.2}, "moment_within_spheres_of_topmost_atoms_μB": {"Cr": 2.24}, "their_moment_within_spheres_in_the_crystal_μB": {"Cr": 2.33}}, "structure": {"cell": {"a": 5.711, "c": 14.037}, "sites": [["Ba", "2b", 0, 0, 0.25], ["Ba", "4f", "1/3", "2/3", 0.1019], ["Cr", "4f", "1/3", "2/3", 0.66], ["W", "2a", 0, 0, 0], ["O", "6h", 0.5162, 0.0324, 0.25], ["O", "12k", 0.1603, 0.3206, 0.5782]], "relaxed_in": "r²SCAN+U (U = 1 eV on Cr and 3 eV on W)", "starting_structure": "a calculated one from the Materials Project", "slab": {"atoms": 180, "thickness_A": 17.1, "surface_cell": {"a": 9.89, "b": 14.04, "gamma": 90.0}}}, "ground_state": {"method": "r²SCAN+U", "program": "dft", "energy_above_hull_meV_per_atom": 0, "magnetic_order": "antiferromagnetic"}, "run_times": {"this_property": ["The learned potential PET-OMat, first guess at the structure, which DFT may not use (60 atoms): 11 s on 4 vCPUs (Intel Xeon).", "The learned potential PET-OMat, screening and relaxations of candidate slabs, 6 runs: from 10 s (at most 96 atoms) to 11 min (at most 200 atoms, 8 faces) on 16 vCPUs, summing to 19 min.", "r²SCAN+U relaxation in a fixed cell, 8 runs (spin-polarised, cell with vacuum): from 2.7 min (120 atoms, 4 k-points, 8 steps) to 6.5 min (180 atoms, 4 k-points, 7 steps) on 16 vCPUs (AMD EPYC), summing to 35 min.", "r²SCAN+U single point, 15 runs (spin-polarised): from 25 s (60 atoms, 24 k-points) to 10 min (180 atoms, 8 k-points, cell with vacuum) on 16 vCPUs, summing to 45 min.", "r²SCAN+U single point with band energies, 5 runs (spin-polarised): from 13 s (60 atoms, 18 k-points, bands at 1 k-point) to 37 min (180 atoms, 8 k-points, bands at 18 k-points, cell with vacuum) on 16 vCPUs, summing to 78 min.", "HSE06 single point with band energies (60 atoms, 8 k-points, bands at 4 k-points, spin-polarised): 4.5 min on 32 vCPUs (Intel Xeon).", "HSE06 single point, 4 runs (120 atoms, spin-polarised, cell with vacuum): from 7.9 min (2 k-points) to 24 min (3 k-points) on 16 vCPUs, summing to 59 min.", "Together these used 65 vCPU-hours.", "These runs were for 4 cuts of its faces together."]}}